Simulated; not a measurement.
{"formula": "FrCoTaO2F4", "space_group": "C2", "property": "band gap", "method": {"name": "HSE06, without phonons or spin–orbit coupling, but for the values that name the coupling", "program": "dft", "known_error": "In our tests on 44 magnetic insulators of 3d metals, HSE06 missed the measured gap, mostly an edge of absorption, by 0.7 eV on average, and was usually too wide."}, "notes": ["Whether the gap is direct is judged in the zone of the magnetic cell, which is twice as large as the crystal's primitive cell and folds its bands.", "Excitations within a partly filled d shell can absorb light far below this gap.", "That is with the moments along c, and is only an estimate, since a magnet's band edges may be other states in the two methods.", "The remaining notes are on the crystal's structure and ground state.", "Nearly all the compounds of Fr from which the hull is built are copies of like elements' compounds, so a missing competing phase is likelier than usual.", "r²SCAN+U can choose the wrong magnetic order, or give one to a crystal that really has none."], "structure": {"cell": {"a": 10.497, "b": 10.764, "c": 7.429, "beta": 134.69}, "sites": [["Fr", "2a", 0, 0, 0], ["Fr", "2b", 0, 0.247, 0.5], ["Co", "4c", 0.2486, 0.3831, 0.2509], ["Ta", "4c", 0.016, 0.6241, 0.2593], ["O", "2a", 0, 0.6913, 0], ["O", "2b", 0, 0.5943, 0.5], ["O", "4c", 0.1755, 0.5039, 0.3684], ["F", "2a", 0, 0.3083, 0], ["F", "2b", 0, 0.9501, 0.5], ["F", "4c", 0.1804, 0.7633, 0.8817], ["F", "4c", 0.1965, 0.7543, 0.4897], ["F", "4c", 0.1989, 0.5192, 0.9958]], "relaxed_in": "r²SCAN+U (U = 2.3 eV on Co)", "starting_structure": "a guess, made by putting other elements into another crystal's structure, with its cell estimated from like compounds, by learned potentials and a fit to DFT's volumes"}, "values": {"band_gap_eV": 4.45, "gap_type": "indirect, but nearly direct", "least_direct_gap_eV": 4.47, "band_gap_with_spin_orbit_eV": 4.41, "sizes_of_the_largest_moments_within_atomic_spheres_μB": {"Co": 2.63}}, "ground_state": {"method": "r²SCAN+U", "program": "dft", "energy_above_hull_meV_per_atom": 0, "band_gap_eV": 3.55, "band_gap_with_spin_orbit_eV": 3.5, "magnetic_order": "antiferromagnetic"}, "notes_on_the_results": {"notes": ["The gap with spin–orbit coupling is HSE06's, less the 0.04 eV that the coupling takes from the gap in r²SCAN+U on this structure."]}, "run_times": {"this_property": ["HSE06 single point (36 atoms, 8 k-points, spin-polarised): 2.2 min on 32 vCPUs (Intel Xeon)."]}}